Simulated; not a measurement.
{"formula": "Y3Mg2RuIr2Zn", "space_group": "Amm2", "property": "orbital make-up of the electronic states", "method": {"name": "r²SCAN, with Löwdin's projections of the states", "program": "our DFT code", "known_error": "In our tests on 61 crystals, our DFT code and VASP agreed within 0.05 eV on a centre and 1 point on a share nine times in ten, but another choice of orbitals often changes a share by 10 to 60% of itself, and typically moves a centre by 0.1 eV, or by 0.3 for an early metal's d and 0.7 for a metal's p."}, "notes": ["Our DFT code projects the states on free atoms' orbitals, made orthogonal by Löwdin's method, and our own script averages over energy, so counts and shares are approximate.", "A shell's centre is the mean energy of the middle 80% of its filled states, over all its element's atoms, and its marks are the means around their 10% and 90% points. Its count includes its share of the bonds, so a formally empty shell has one too.", "In our tests against measurement (in arXiv:1505.05245 and arXiv:2007.11150), r²SCAN put the d states of Zn and Cd 1.6 to 3.2 eV too high.", "Energies are from the Fermi level, and states are counted down to −12 eV, or −17 for Y 4d and Zn 3d. A shell may have gaps between its marks, so its centre is a mean and needn't be a level. Weight in a distant band can pull a mark far out, and the centre too.", "Densities of states are of both spins, and are converged to about 5%, except beside narrow peaks and in dips. Those at the Fermi level are averaged over about 0.1 eV, so beside a steep edge they take in its tail.", "The rest of the states lies in shells that aren't named, such as most elements' outer s, or in no orbital, as between the atoms. Most metals' empty p shells aren't projected on, so their neighbours' counts and shares take in part of that weight.", "The d shell of Y is wide enough to take in part of the neighbours' states, so its weight in the filled states and at the Fermi level can be too high.", "These states are calculated without spin–orbit coupling, which would split Ir 5d."], "values": {"filled_shells": {"Y 4d": {"electrons_per_atom": 2.1, "centre_eV": -2.53, "lower_mark_eV": -4.3, "upper_mark_eV": -0.7}, "Ru 4d": {"electrons_per_atom": 8.1, "centre_eV": -1.57, "lower_mark_eV": -3.0, "upper_mark_eV": -0.7}, "Ir 5d": {"electrons_per_atom": 8.4, "centre_eV": -2.38, "lower_mark_eV": -3.4, "upper_mark_eV": -1.4}, "Zn 3d": {"electrons_per_atom": 9.9, "centre_eV": -7.08, "lower_mark_eV": -7.1, "upper_mark_eV": -7.0}}, "states_at_the_fermi_level_per_eV_per_atom": 0.31, "mean_states_per_eV_per_atom_in_ranges_from_the_fermi_level": {"−1.5 to 0 eV": 0.75, "−0.3 to 0 eV": 0.34, "0 to 0.3 eV": 0.42, "0 to 1.5 eV": 0.67}, "shares_at_the_fermi_level_percent": {"Y 4d": 34, "Ru 4d": 18, "Ir 5d": 13, "the rest": 35}, "states_at_the_fermi_level_per_eV_per_atom_of_its_element": {"Y 4d": 0.31, "Ru 4d": 0.49, "Ir 5d": 0.17, "Zn 3d": 0.01}}, "structure": {"cell": {"a": 4.01, "b": 12.437, "c": 7.157}, "sites": [["Y", "2a", 0, 0, 0], ["Y", "4d", 0, 0.2017, 0.3691], ["Mg", "4e", 0.5, 0.1211, 0.6977], ["Ru", "2a", 0, 0, 0.5606], ["Ir", "4e", 0.5, 0.1657, 0.0756], ["Zn", "2b", 0.5, 0, 0.3336]], "relaxed_in": "r²SCAN", "starting_structure": "a calculated one from the Open Quantum Materials Database"}, "ground_state": {"method": "r²SCAN", "program": "our DFT code", "energy_above_hull_meV_per_atom": 39, "magnetic_order": "none"}, "notes_on_the_results": {"notes": ["Within 1.5 eV of the Fermi level the density of states, per eV and atom and averaged over about 0.1 eV, is highest (2.26) at −1.40 eV. It stays above half of that from −1.68 to −1.27 eV, which reaches beyond those 1.5 eV. Within 1.5 eV of the Fermi level it is lowest (0.31) at the Fermi level."]}, "run_times": {"this_property": ["Our DFT code, r²SCAN single point with density of states (9 atoms, 324 k-points, 1,936-point k-mesh for the density of states): 42 s on 16 vCPUs (AMD EPYC)."]}}